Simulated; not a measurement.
{"formula": "Ti2Pt3Cu3", "space_group": "R32", "property": "Bader charges", "method": {"name": "r²SCAN, with Bader's analysis of the density", "program": "our DFT code", "known_error": "In our tests on over 100 crystals, our DFT code's and VASP's mean charges of an element differed by 0.01 e in the median, and by about 0.3 e at most, in perchlorates, where our DFT code's match a calculation with all the electrons."}, "notes": ["A Bader charge is not an oxidation state: in a salt it's usually smaller, and in an alloy it also counts how the atoms share the space.", "Our own script averages the atoms' charges, and gives any maximum of the density on a bond between two like atoms of a non-metal or metalloid to those atoms.", "Electrons between the atoms, as in an electride, count as an atom's unless the density has a maximum there.", "The values leave out spin–orbit coupling."], "structure": {"cell": {"a": 7.033, "c": 8.006}, "sites": [["Ti", "6c", 0, 0, 0.2383], ["Pt", "9d", 0.7113, 0, 0], ["Cu", "9e", 0.2728, 0, 0.5]], "relaxed_in": "r²SCAN", "starting_structure": "a calculated one from the Alexandria database"}, "values": {"mean_charges_e": {"Ti": 1.58, "Pt": -1.06, "Cu": 0.01}, "mean_basin_volumes_Å3": {"Ti": 9.4, "Pt": 19.6, "Cu": 12.3}}, "ground_state": {"method": "r²SCAN", "program": "our DFT code", "energy_above_hull_meV_per_atom": 67, "magnetic_order": "none"}, "run_times": {"this_property": ["Our DFT code, r²SCAN single point with Bader charges (8 atoms, 864 k-points): 52 s on 4 vCPUs (AMD EPYC)."]}}